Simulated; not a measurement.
{"formula": "LaCuSb2", "space_group": "P4/nmm", "property": "electric field gradients and quadrupole couplings", "method": {"name": "r²SCAN+rVV10", "program": "dft", "known_error": "In our tests on 74 crystals, 83 quadrupole couplings of various elements lay typically 10% from the measured ones, and within 25% four times in five, though small ones can be far off."}, "notes": ["The gradients are for atoms at rest. Vzz is the tensor's principal value of largest size. A coupling is the size of eQVzz/h, for the isotope's tabulated quadrupole moment Q (Stone, IAEA, INDC(NDS)-0833, 2021). A site's number counts its element's sites in the structure's order.", "Spin–orbit coupling is left out, which can move the gradients at and beside Sb. In our tests it moved some heavy elements' by next to nothing, and Bi's in Bi₂Se₃ by over half."], "caution": "Some of these results are doubtful; see the notes after them.", "structure": {"origin_choice": 2, "cell": {"a": 4.365, "c": 10.387}, "sites": [["La", "2c", 0.25, 0.25, 0.2501], ["Cu", "2a", 0.75, 0.25, 0], ["Sb", "2b", 0.75, 0.25, 0.5], ["Sb", "2c", 0.25, 0.25, 0.856]], "relaxed_in": "r²SCAN+rVV10", "starting_structure": "a calculated one from the Materials Project"}, "values": {"sites": {"La": {"Vzz_1e21_V_per_m2": 1.19, "asymmetry": 0.0, "isotope": "139La", "quadrupole_coupling_size_MHz": 5.95, "highest_NQR_line_MHz": 1.28}, "Cu": {"Vzz_1e21_V_per_m2": -0.16, "asymmetry": 0.0, "Vzz_axis": "along c", "isotope": "63Cu", "quadrupole_coupling_size_MHz": 0.873, "highest_NQR_line_MHz": 0.437}, "Sb1": {"Vzz_1e21_V_per_m2": -41.6, "asymmetry": 0.0, "isotope": "121Sb", "quadrupole_coupling_size_MHz": 546, "highest_NQR_line_MHz": 164}, "Sb2": {"Vzz_1e21_V_per_m2": 3.11, "asymmetry": 0.0, "isotope": "121Sb", "quadrupole_coupling_size_MHz": 40.9, "highest_NQR_line_MHz": 12.3}}}, "ground_state": {"method": "r²SCAN+rVV10", "program": "dft", "energy_above_hull_meV_per_atom": 0, "magnetic_order": "none"}, "notes_on_the_results": {"notes": ["At Cu, a coarser mesh of k-points changes the gradient by 14%.", "By Löwdin's projections, Cu's d orbitals hold 9.77 electrons, and dxy + dx²−y² − (dxz + dyz)/2 − dz² is +0.02, with z along the axis of Vzz. These counts move charge from anions to cations, so they compare only between sites with like neighbours, and to about 0.03 electron. A positive imbalance makes Vzz more positive, but uneven p orbitals, which aren't counted, often outweigh it.", "At La, Sb1 and Sb2, a coarser mesh of k-points may change the gradient by up to a quarter, or by 0.04 × 10²¹ V/m² where it is small."]}, "run_times": {"this_property": ["r²SCAN+rVV10 single point with electric field gradients, 2 runs (8 atoms): 8 s (968 k-points) and 18 s (1,960 k-points) on 16 vCPUs.", "r²SCAN+rVV10 single point (8 atoms, 432 k-points): 24 s on 4 vCPUs (AMD EPYC).", "Together these used 8.5 vCPU-minutes."]}}